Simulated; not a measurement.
{"formula": "Pd2MnIn", "space_group": "P4/mmm", "property": "orbital make-up of the electronic states", "method": {"name": "r²SCAN, with Löwdin's projections of the states", "program": "our DFT code", "known_error": "In our tests on 61 crystals, our DFT code and VASP agreed within 0.05 eV on a centre and 1 point on a share nine times in ten, but another choice of orbitals often changes a share by 10 to 60% of itself, and typically moves a centre by 0.1 eV, or by 0.3 for an early metal's d and 0.7 for a metal's p."}, "notes": ["Our DFT code projects the states on free atoms' orbitals, made orthogonal by Löwdin's method, and our own script averages over energy, so counts and shares are approximate.", "A shell's centre is the mean energy of the middle 80% of its filled states, over all its element's atoms, and its marks are the means around their 10% and 90% points. Its count includes its share of the bonds, so a formally empty shell has one too.", "Energies are from the Fermi level, and states are counted down to −12 eV, or −17 for In 5s and In 5p. A shell may have gaps between its marks, so its centre is a mean and needn't be a level. Weight in a distant band can pull a mark far out, and the centre too.", "Densities of states are of both spins, and are converged to about 5%, except beside narrow peaks and in dips. Those at the Fermi level are averaged over about 0.1 eV, so beside a steep edge they take in its tail.", "The rest of the states lies in shells that aren't named, such as most elements' outer s, or in no orbital, as between the atoms. Most metals' empty p shells aren't projected on, so their neighbours' counts and shares take in part of that weight.", "These states are calculated without spin–orbit coupling, which would split In 5p.", "The remaining notes are on the crystal's structure and ground state.", "r²SCAN can give a metal moments that are too large, or that the real one lacks, and can choose the wrong order."], "values": {"filled_shells": {"Pd 4d": {"electrons_per_atom": 9.4, "centre_eV": -3.35, "lower_mark_eV": -4.9, "upper_mark_eV": -1.9}, "Mn 3d": {"electrons_per_atom": 5.4, "centre_eV": -3.5, "lower_mark_eV": -4.9, "upper_mark_eV": -1.9}, "In 5s": {"electrons_per_atom": 1.1, "centre_eV": -6.73, "lower_mark_eV": -8.7, "upper_mark_eV": -2.0}, "In 5p": {"electrons_per_atom": 2.4, "centre_eV": -3.6, "lower_mark_eV": -6.6, "upper_mark_eV": -0.5}}, "states_at_the_fermi_level_per_eV_per_atom": 0.37, "mean_states_per_eV_per_atom_in_ranges_from_the_fermi_level": {"−1.5 to 0 eV": 0.34, "−0.3 to 0 eV": 0.37, "0 to 0.3 eV": 0.38, "0 to 1.5 eV": 0.42}, "shares_at_the_fermi_level_percent": {"Pd 4d": 26, "In 5p": 26, "Mn 3d": 14, "In 5s": 6, "the rest": 28}, "states_at_the_fermi_level_per_eV_per_atom_of_its_element": {"Pd 4d": 0.2, "Mn 3d": 0.2, "In 5s": 0.085, "In 5p": 0.39}}, "structure": {"cell": {"a": 4.531, "c": 3.172}, "sites": [["Pd", "2e", 0, 0.5, 0.5], ["Mn", "1a", 0, 0, 0], ["In", "1c", 0.5, 0.5, 0]], "relaxed_in": "r²SCAN", "starting_structure": "a calculated one from the Open Quantum Materials Database"}, "ground_state": {"method": "r²SCAN", "program": "our DFT code", "energy_above_hull_meV_per_atom": 25, "magnetic_order": "antiferromagnetic"}, "notes_on_the_results": {"notes": ["Within 1.5 eV of the Fermi level the density of states, per eV and atom and averaged over about 0.1 eV, is highest (0.65) at the upper end of that range. Within 1.5 eV of the Fermi level it is lowest (0.20) at −1.05 eV.", "The remaining notes are on the crystal's structure and ground state.", "The crystal lies 25 meV per atom above another structure of this formula, one from the Materials Project in space group Fm-3m."]}, "run_times": {"this_property": ["Our DFT code, r²SCAN single point with density of states (8 atoms, 384 k-points, 2,475-point k-mesh for the density of states, spin-polarised): 26 s on 16 vCPUs (Intel Xeon)."]}}